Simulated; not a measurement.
{"formula": "Y2Ti3Si4", "space_group": "P2_1/c", "property": "relaxed structure and formation energy", "method": {"name": "r²SCAN", "program": "dft", "known_error": "On alloys and other crystals with few anions or none in our tests, it missed measured formation enthalpies by 0.05 eV per atom and volumes by 1.5% on average. Its competing phases and elements may have used any of our builds. Put on one zero, their energies agreed within 0.13 meV per atom in nine of ten, but about one magnetic run in fifty ended in another state."}, "notes": ["A learned potential took the relaxation's first steps, and DFT finished it. No distortion of lower symmetry was looked for, except any that an order of spins or orbitals brings, so the crystal may be unstable against one.", "The hull is built from a list of measured and predicted phases of these elements, in the same method. Most of those were relaxed by a learned potential and then loosely by DFT, which in a few left the potential's cell as it was.", "In our tests the cohesive energies of 22 transition metals missed by 0.4 eV per atom on average, and a compound carries its elements' errors in proportion.", "The states at the Fermi level are averaged over about 0.1 eV.", "A label such as Ti1 counts that element's sites, in the structure's order.", "The formation energy is relative to hcp Y (ferromagnetic in r²SCAN, unlike the real metal; the moments lower that metal by about 40 meV per Y atom), ω-Ti (lower in r²SCAN than its usual form) and diamond Si."], "caution": "Some of these results are doubtful; see the notes after them.", "values": {"formation_energy_eV_per_atom": -0.853, "energy_above_hull_meV_per_atom": 0, "cohesive_energy_eV_per_atom": 5.4, "band_gap_eV": 0.0, "states_at_fermi_level_per_eV_per_atom": 0.65, "unenhanced_sommerfeld_coefficient_mJ_per_K2_per_mol_of_atoms": 1.54, "density_g_per_cm3": 4.47, "volume_Å3_per_atom": 17.91, "magnetic_order": "ferromagnetic", "kind_of_order_is_decided_in_this_method": true, "net_moment_μB_per_formula_unit": 1.28, "dimensions_of_bonding": 3, "is_polar": false, "nearest_neighbours_Å": {"Si–Si": 2.49, "Ti–Si": 2.56, "Y–Si": 2.84}, "neighbours": {"Y": "7 Si at 2.84 to 3.13 Å, 4 Ti at 3.29 to 3.40 Å and 3 Y (1 at 3.49 and 2 at 3.61 Å)", "Ti1": "6 Si (2 at 2.69, 2 at 2.79 and 2 at 2.80 Å), 4 Ti (2 at 3.03 and 2 at 3.05 Å) and 4 Y (2 at 3.29 and 2 at 3.33 Å)", "Ti2": "6 Si at 2.56 to 2.74 Å, 2 Ti at 3.03 and 3.05 Å and 2 Y at 3.38 and 3.40 Å", "Si1": "1 Si at 2.49 Å, 5 Ti at 2.56 to 2.80 Å and 3 Y (1 at 2.87, 1 at 2.92 and 1 at 2.95 Å)", "Si2": "1 Si at 2.50 Å, 4 Ti at 2.61 to 2.79 Å and 4 Y at 2.84 to 3.13 Å"}, "lowest_mixture_of_other_formulas": [{"formula": "YSi", "space_group": "Cmcm", "share_of_atoms": 0.444, "formation_energy_eV_per_atom": -0.9, "structure_is_from": "the Materials Project"}, {"formula": "Ti5Si3", "space_group": "P6_3/mcm", "share_of_atoms": 0.356, "formation_energy_eV_per_atom": -0.802, "structure_is_from": "the Materials Project"}, {"formula": "Ti5Si4", "space_group": "P4_12_12", "share_of_atoms": 0.2, "formation_energy_eV_per_atom": -0.819, "structure_is_from": "the Materials Project"}], "energy_above_that_mixture_meV_per_atom": -4}, "structure": {"cell": {"a": 7.051, "b": 7.051, "c": 6.852, "beta": 108.88}, "sites": [["Y", "4e", 0.3096, 0.1694, 0.4327], ["Ti", "2a", 0, 0, 0], ["Ti", "4e", 0.2429, 0.6763, 0.2506], ["Si", "4e", 0.0022, 0.1238, 0.63], ["Si", "4e", 0.4164, 0.5403, 0.6298]], "relaxed_in": "r²SCAN", "before_relaxation": {"source": "a calculated one from the Alexandria database", "space_group": "P2_1/c", "cell": {"a": 7.058, "b": 7.043, "c": 6.859, "beta": 108.84}, "sites": [["Y", "4e", 0.3106, 0.1688, 0.4327], ["Ti", "2a", 0, 0, 0], ["Ti", "4e", 0.2431, 0.6767, 0.2504], ["Si", "4e", 0.0034, 0.1252, 0.6308], ["Si", "4e", 0.4147, 0.54, 0.6284]]}}, "notes_on_the_results": {"notes": ["Another structure of this formula, one built by analogy with a form of Tb₂Ti₃Si₄, in space group P4_12_12, lies 2 meV per atom below the crystal, which counts as a tie, and has nearly the same volume.", "DFT often gives a metal weak moments that the real one lacks, so this one's may not be real."]}, "run_times": {"relaxation_and_ground_state": ["The learned potential PET-MAD, first guess at the structure, which DFT may not use (18 atoms): 12 s on 4 vCPUs (AMD EPYC).", "r²SCAN single point (18 atoms, 36 k-points, spin-polarised): 27 s on 4 vCPUs (AMD EPYC).", "r²SCAN single point, 23 runs: from 10 s (18 atoms, 150 k-points, light settings) to 2.7 min (72 atoms, 48 k-points, spin-polarised, light settings) on 16 vCPUs (AMD EPYC), summing to 15 min.", "r²SCAN relaxation, 3 runs (spin-polarised, 5 steps): from 44 s (18 atoms, 126 k-points) to 1.7 min (36 atoms, 72 k-points) on 16 vCPUs (AMD EPYC), summing to 3.4 min.", "r²SCAN single point with band energies (18 atoms, 288 k-points, bands at 222 k-points, spin-polarised): 63 s on 16 vCPUs (AMD EPYC).", "Together these used 5.3 vCPU-hours."]}}